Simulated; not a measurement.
{"formula": "Co2TiAl", "space_group": "Fm-3m", "property": "relaxed structure and ground state", "method": {"name": "MS2", "program": "VASP 6.6.1", "in_general": "The crystal is relaxed with density functional theory in VASP, a plane-wave PAW code, using MS2, a meta-GGA functional, with spin. DFT starts from a learned potential's guess (PET-MAD or PET-OMat) where that lies near the starting structure, and from the starting structure too where the guess goes far. A few collinear magnetic orders are tried wherever a moment survives, and the relaxation keeps the starting symmetry unless such an order lowers it. All this is at 0 K, for perfectly ordered crystals, without zero-point energy, spin–orbit coupling, a Hubbard U or long-range dispersion forces. VASP gives the energies, forces and stresses, and our own optimiser moves the atoms and the cell, with the stress corrected for the finite cutoff. In our tests, runs on one structure settled in states up to 0.17 eV per atom apart, and volumes were up to 8% too small.", "caveats": ["In our tests on magnetic metals, MS2's runs in VASP on one structure settled in states up to 0.17 eV per atom apart."]}, "structure": {"cell": {"a": 5.82}, "sites": [["Co", "8c", 0.25, 0.25, 0.25], ["Ti", "4a", 0, 0, 0], ["Al", "4b", 0.5, 0.5, 0.5]], "relaxed_in": "MS2", "starting_structure": "a calculated one from the Materials Project", "before_relaxation": {"space_group": "Fm-3m", "cell": {"a": 5.799}, "sites": [["Co", "8c", 0.25, 0.25, 0.25], ["Ti", "4a", 0, 0, 0], ["Al", "4b", 0.5, 0.5, 0.5]]}}, "values": {"volume_Å3_per_atom": 12.32, "density_g_per_cm3": 6.49, "formation_energy_eV_per_atom": -0.653, "band_gap_eV": 0.0, "magnetic_order": "antiferromagnetic", "net_spin_moment_μB_per_formula_unit": 0.0, "largest_atomic_spin_moment_μB": 1.05}, "notes_on_the_results": {"notes": ["Relaxed Co₂TiAl: space group Fm-3m, 4 atoms in the primitive cell, 12.32 Å³ per atom, 6.49 g/cm³", "Neighbours: Co has 4 Al at 2.52 Å, 4 Ti at 2.52 Å and 6 Co at 2.91 Å. Ti has 8 Co at 2.52 Å and 6 Al at 2.91 Å. Al has 8 Co at 2.52 Å and 6 Ti at 2.91 Å.", "Formation energy: −0.653 eV per atom, from ferromagnetic fcc Co (space group Fm-3m, not its usual form), hcp Ti (space group P6_3/mmc) and fcc Al (space group Fm-3m).", "Magnetism: antiferromagnetic, with no net moment. Spins are opposed in 1/3 of the Co–Co pairs at 2.91 Å and in 2/3 at 4.12 Å. The spins form alternating (100) layers, 2.9 Å apart. The moments within atomic spheres, whose radii are about 0.4 of each atom's shortest bond and so grow with it, are Co ±1.05 μB.", "This is the lowest state found from seven collinear starts. On the structure relaxed from parallel spins, rougher runs with fewer k-points give the states these energies in meV per Co, by the share of Co–Co pairs that are opposed: this order (1/3 at 2.90 Å), −19.8; parallel (0.8 μB on Co), 0; half at 2.90 Å, +56; 2/3 at 2.90 Å, +71; all at 2.90 Å, +150. With each relaxed and with the full k-points, this state lies 36 meV per Co below parallel spins. The list leaves out further states, from +75 up.", "This order strains the crystal by up to 2.5%, which is averaged out in the structure above.", "Band gap (MS2): none, so it is a metal. The density of states at the Fermi level, averaged over about 0.1 eV, is 0.22 per eV per atom."]}, "run_times": {"this_calculation": ["VASP, MS2 single point, 9 runs (light settings): from 75 s (4 atoms, 8×8×8 k-mesh) to 16 min (8 atoms, 256 k-points, spin-polarised) on 4 vCPUs, summing to 66 min.", "VASP, MS2 single point (8 atoms, 490 k-points, spin-polarised): 11 min on 16 vCPUs (AMD EPYC).", "The learned potential PET-OMat, finite-difference Hessian to precondition DFT's relaxation, 4 runs: from 7 s (4 atoms) to 9 s (8 atoms) on 4 vCPUs (AMD EPYC), summing to 34 s.", "VASP, MS2 relaxation, 4 runs (spin-polarised): from 4.0 min (4 atoms, 432 k-points, 3 steps) to 19 min (8 atoms, 192 k-points, 5 steps) on 16 vCPUs, summing to 51 min.", "VASP, MS2 single point with band energies (8 atoms, 490 k-points, bands at 138 k-points, spin-polarised): 11 min on 16 vCPUs (Intel Xeon).", "Together these used 24 vCPU-hours."]}}